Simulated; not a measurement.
{"formula": "AgIn6Sn2", "space_group": "C2/m", "property": "Bader charges", "method": {"name": "r²SCAN, with Bader's analysis of the density", "program": "our DFT code", "known_error": "In our tests on over 100 crystals, our DFT code's and VASP's mean charges of an element differed by 0.01 e in the median, and by about 0.3 e at most, in perchlorates, where our DFT code's match a calculation with all the electrons."}, "notes": ["Sites are numbered by element in the order of the structure's list, and are given only where an element's atoms differ by 0.05 e or more.", "A Bader charge is not an oxidation state: in a salt it's usually smaller, and in an alloy it also counts how the atoms share the space.", "Our own script averages the atoms' charges, and gives any maximum of the density on a bond between two like atoms of a non-metal or metalloid to those atoms.", "Electrons between the atoms, as in an electride, count as an atom's unless the density has a maximum there.", "The values leave out spin–orbit coupling.", "The remaining notes are on the crystal's structure and ground state.", "r²SCAN puts grey tin, the reference for Sn, about 0.1 eV per atom too far below white tin, the metal (against the real difference in Mehl et al., arXiv:2010.07168). So a metal's formation energy can be about 0.1 eV too high for each Sn atom, as our fit to measured intermetallics also finds, with a wide scatter. That changes its energy above the hull only where elemental Sn is a competing phase."], "values": {"mean_charges_e": {"Ag": -0.42, "In": 0.13, "Sn": -0.18}, "charges_of_unlike_sites_e": {"In1": 0.16, "In2": 0.11}, "mean_basin_volumes_Å3": {"Ag": 22.8, "In": 26.6, "Sn": 28.9}}, "structure": {"cell": {"a": 11.099, "b": 6.741, "c": 6.582, "beta": 102.67}, "sites": [["Ag", "2a", 0, 0, 0], ["In", "4i", 0.2953, 0, 0.1911], ["In", "8j", 0.0758, 0.2748, 0.3231], ["Sn", "4i", 0.1772, 0, 0.7169]], "relaxed_in": "r²SCAN", "starting_structure": "a calculated one from the Alexandria database"}, "ground_state": {"method": "r²SCAN", "program": "our DFT code", "energy_above_hull_meV_per_atom": 94, "magnetic_order": "none"}, "run_times": {"this_property": ["Our DFT code, r²SCAN single point with Bader charges (9 atoms, 384 k-points): 14 s on 16 vCPUs (AMD EPYC)."]}}